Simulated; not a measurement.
{"title": "ClF₃ breaking the last Si–O back bond of (*O)SiF₃, on α-quartz SiO₂(0001) with 9.7 F per nm² (after 1 HF)", "sort": "cleavage of the last back bond", "process": "chemical etching, by neutral molecules or atoms in a vacuum, with no ions, light or solvent", "equation": "(*O)SiF₃ + ClF₃(g) → *OClF₂ + SiF₄(g)", "notation": "A star marks an atom that is bound to the rest of the solid, a dot a dangling bond, and (g) one molecule or atom in the gas.", "surface": "α-quartz SiO₂(0001) with 9.7 F per nm². The surface had already been through (*O)₂SiF₂ + HF(g) → (*O)SiF₃ + *OH. Each earlier step gave the lowest such product that a search found, whatever its barrier.", "molecules": ["ClF₃, chlorine trifluoride"], "series": [{"series": "A molecule breaks one of a surface atom's bonds (the proton's relay: none; the surface: α-quartz SiO₂(0001) with 9.7 F per nm²; the site: 1; the bond: to *O (a back bond); the atom's end groups: F₃; the atom's bonds to the solid: 1; the earlier steps: 1 × HF)", "what_changes": "the etchant", "here": "ClF₃"}, {"series": "A molecule breaks one of a surface atom's bonds (the etchant: ClF₃; the proton's relay: none; the atom's end groups: F₃; the atom's bonds to the solid: 1; the earlier steps: 1 × HF; the kind of bond: one to the solid)", "what_changes": "the surface and its site", "here": "α-quartz SiO₂(0001) with 9.7 F per nm²; site 1; (*O)SiF₃; bond to *O (a back bond)"}, {"series": "A molecule breaks one of a surface atom's bonds (the etchant: ClF₃; the proton's relay: none; the surface: α-quartz SiO₂(0001) with 9.7 F per nm²; the site: 1; the atom's end groups at first: F₂; the kind of bond: one to the solid; the earlier steps' gas: HF)", "what_changes": "the number of earlier steps on that atom", "here": "1, (*O)SiF₃, bond to *O (a back bond)"}], "method": {"slab": "The slab was cut from the bulk crystal, with five planes of Si. Its lowest layers are held at the bulk's places, and their cut bonds are capped with OH. Its top was annealed with the learned potential PET-MAD-S 1.6, and r²SCAN+rVV10 then chose among several forms. For this record DFT relaxed all but the 56 held atoms of the slab's 135 (Si₃₅H₁₅O₇₀F₁₅), in a periodic cell of 12.88 by 12.88 Å at 120° (1.44 nm²) that is 27.5 Å high. The cell's sides and the held atoms' places were set beforehand, with our DFT code, another plane-wave PAW code.", "dft": "Plane-wave PAW DFT in VASP 6.6.1, with a cutoff of 500 eV, the Γ point alone, Gaussian smearing of 0.01 eV and a dipole correction. Each gas is one molecule in a box, at the same cutoff. The PAW datasets are VASP's Cl_h, F_GW_new, H_GW, O_GW_new and Si, whose projectors are applied in real space on slabs. Structures were converged on r²SCAN+rVV10's own forces, to 0.03 eV/Å unless a doubt says otherwise, by our optimiser, in which a learned potential only chooses the next point. Each energy is then a single point from a fresh start, with its total moment held at a whole number. Where a closed shell on a slab had orbitals that polarise easily, or a narrow gap, a start with opposed moments was tried too, and a triplet if that won, if the gap was narrow or, in r²SCAN+rVV10, if one atom had filled and empty levels close together. A molecule with a small gap was tried at other total moments. Other methods began from r²SCAN+rVV10's moments, and on a slab kept an open shell's total. The lowest state is given, and that search can miss a lower one. The values in HSE06-D3(BJ), rev-vdW-DF2 and RPBE are such single points on r²SCAN+rVV10's structures, and not those methods' own minima or saddles. RPBE has no dispersion term, so can put a state that dispersion binds, as it does a large adsorbed molecule, far too high. Short launches in RPBE start each run, seed its spins, and print the charges of r²SCAN+rVV10's orbitals, which they then hold still. Their energies and forces, of which VASP can warn, aren't used. HSE06's exact exchange is on VASP's coarser grid (PRECFOCK = Fast), which by an estimate puts about 1% of such cases off by 0.02 to 0.05 eV, or over 10% of a small value.", "search": "Paths were searched with the potential PET-MAD (PET-MAD-S 1.6, learned from r²SCAN without spin), with D3(BJ) added. From 2 choices of reacting atoms it relaxed 112 poses with the bonds half made, tried to climb from 17 of them to saddles, and drove the bonds from 10 other starts, and found 19 paths, repeats included. 8 of the lowest paths were then tried in DFT. The record gives one that runs downhill from the gas if there is one, and otherwise the lowest, preferring those without side reactions. Each saddle has a negative curvature in DFT, and was followed down on both sides. A lower path, or another reaction altogether, may exist. Any barrier between the gas and the path's start wasn't searched for in DFT. Beside those counts, a second search from 40 new starts, with another learned potential, offered DFT two further paths. Paths that begin after some other reaction were refused. The lowest product was also sought by a second search, from new starts.", "clusters": "A value “on a cluster” is the slab's in HSE06-D3(BJ), plus the named method's less HSE06-D3(BJ)'s on H7ClF6O2Si3, which is cut from each structure around the reacting atoms, with H on its 6 cut bonds. A gas is its own cluster. Those runs are PySCF's, all-electron and scalar-relativistic (X2C), with density fitting and no counterpoise correction. The functionals are in x2c-TZVPPall with added diffuse functions, and the VV10 and rVV10 terms are evaluated on densities that were converged without them. Whatever the cluster leaves out, such as most of a molecule's binding by dispersion, stays the hybrid's. In six steps of deposition, ωB97M-V's values on a cluster lay a mean 0.07 eV (6%) from its values on the whole slab in our DFT code, mostly binding more, and 0.19 eV (25%) for one adsorption.", "zero_point_terms": "They are harmonic, from the vibrations of 10 atoms at and around the reacting bonds, with all the others held. DFT's are from central differences of 0.03 Å, which soften the turning of an X–H, so that a free H₂'s or HF's reads up to about 200i cm⁻¹. "}, "known_errors": ["Where 17 saddles from the same search were set against experiments, mostly for small molecules on silicon and metals, r²SCAN+rVV10's energy from the gas was off by 0.38 eV on average (70% of their mean size), and too low in 16. Against seven measured activation energies of eliminations from silanes, halodisilanes and germanes in the gas, r²SCAN+rVV10 with zero-point terms was off by 0.18 eV on average (8%), and missed our mark on the changes between like reactions (0.28 eV off, or about 100% of their mean size). On those molecules ωB97M-V (7%) and CCSD(T) (5%) met our marks. The highest step of one atom's removal didn't predict the measured activation energies of eight whole etches of Si and SiO₂, and missed our mark. Three of those, all by halogens or their atoms, had a stage for which no path to a stable product was found, and the other five were off by 0.8 eV on average (about 80%). These checks, and any counts of repeated searches, are from calculations in our DFT code, another code. The quickest 26 of 28 steps that were searched afresh in both codes had the same sort of outcome, though in one a search found only a part of the path. Their r²SCAN+rVV10 barriers and other energies differed by a mean 0.018 eV (under 2%), and by at most 0.05 eV but for two reaction energies (0.13 and 0.28 eV), whose searches probably found different products. The other 2 weren't compared.", "In a random 44 steps with a whole barrier, a harder search from another seed moved that by a mean 0.04 eV (3%), and lowered no highest saddle by over 0.05 eV, but in two it found only a barrier 0.3 or 0.5 eV (5 or 48%) higher. Of eight with a partial or stray path, it lowered one by 1.05 eV (75% of those barriers' mean). Of 11 with no barrier, it gave a saddle in one. ", "Energies are electronic ones, extrapolated to no smearing, with no zero-point, thermal or entropy terms and no spin–orbit coupling. They hold for this slab and coverage, and the slab's size wasn't varied for this case.", "A surface that earlier steps prepared may not be in its lowest form. "], "doubts": ["In this step both of the molecule's halves form new bonds. A step in which one atom is taken and the rest escapes as a radical wasn't searched, and may be easier.", "Some of these results are doubtful; see the notes after them."], "reacting_bonds": {"mechanism_searched": "The reacting Si atom gains F, and the O atom from which it parts gains ClF₂.", "site_and_mechanism": "directly", "bonds_to_form": ["Si85–F137", "O78–Cl136"], "bonds_to_break": ["F137–Cl136", "Si85–O78"]}, "outcome": "One saddle was found on the path.", "values": [{"quantity": "barrier, for a later part of the step", "definition": "The energy of the saddle less that of the adsorbed complex. The path itself starts 0.87 eV above the latter, and no barrier between those two was calculated.", "eV": {"r²SCAN+rVV10": 1.59, "HSE06-D3(BJ)": 1.92, "rev-vdW-DF2": 1.65, "RPBE": 2.54, "ωB97M-V on a cluster": 1.85}, "agreement": "The slab's 3 methods with dispersion span 0.33 eV, or 21% of r²SCAN+rVV10's value.", "zero_point_term_to_add_eV": {"r²SCAN+rVV10": 0.01}}, {"quantity": "saddle's energy from the gas, for a later part of the step", "definition": "The energy of the saddle less that of the reactants apart. It's negative where the saddle lies below the gas's level.", "eV": {"r²SCAN+rVV10": 1.29, "HSE06-D3(BJ)": 1.74, "rev-vdW-DF2": 1.44, "RPBE": 2.74, "ωB97M-V on a cluster": 1.67}, "agreement": "The slab's 3 methods with dispersion agree on the sign, and span 0.45 eV, or 35% of r²SCAN+rVV10's value. RPBE, without dispersion, has the same sign as r²SCAN+rVV10.", "zero_point_term_to_add_eV": {"r²SCAN+rVV10": 0.03}}, {"quantity": "reverse barrier, for a part of the step", "definition": "The energy of the saddle less that of the path's end.", "eV": {"r²SCAN+rVV10": 1.64, "HSE06-D3(BJ)": 1.84, "rev-vdW-DF2": 1.69, "RPBE": 2.37, "ωB97M-V on a cluster": 1.76}, "agreement": "The slab's 3 methods with dispersion span 0.20 eV, or 12% of r²SCAN+rVV10's value.", "zero_point_term_to_add_eV": {"r²SCAN+rVV10": 0.0}}, {"quantity": "largest rise", "definition": "Each method's own largest rise from one state to a later one, between the reactants and the products, among the states that it calculated. In r²SCAN+rVV10 it's from the adsorbed complex to the saddle.", "eV": {"r²SCAN+rVV10": 1.59, "HSE06-D3(BJ)": 1.92, "rev-vdW-DF2": 1.65, "RPBE": 2.74, "ωB97M-V on a cluster": 1.85}, "agreement": "The slab's 3 methods with dispersion span 0.33 eV, or 21% of r²SCAN+rVV10's value.", "zero_point_term_to_add_eV": {"r²SCAN+rVV10": 0.01}}, {"quantity": "adsorption energy", "definition": "The energy of the adsorbed complex less that of the reactants apart. It's negative where the gas binds, before it reacts. Only places near the reacting sites were searched.", "eV": {"r²SCAN+rVV10": -0.3, "HSE06-D3(BJ)": -0.19, "rev-vdW-DF2": -0.21, "RPBE": 0.2, "ωB97M-V on a cluster": -0.18}, "agreement": "The slab's 3 methods with dispersion agree on the sign, and span 0.11 eV, or 37% of r²SCAN+rVV10's value. RPBE, without dispersion, has the opposite sign to r²SCAN+rVV10.", "zero_point_term_to_add_eV": {"r²SCAN+rVV10": 0.02}}, {"quantity": "reaction energy", "definition": "The energy of the products apart less that of the reactants apart. It's negative where the step releases energy. The surface after was relaxed from this path's end, and may not be in its lowest form.", "eV": {"r²SCAN+rVV10": 0.01, "HSE06-D3(BJ)": 0.07, "rev-vdW-DF2": -0.08, "RPBE": -0.23}, "zero_point_term_to_add_eV": {"r²SCAN+rVV10": 0.0}}, {"quantity": "reaction energy to the lowest product found", "definition": "The same equation's energy, to the lowest product of a separate search over sites and conformers, which a learned potential proposed and DFT relaxed. No path to that product was calculated. This case's series take this value. Its route or site: directly. In it O78 is bonded to Cl136 and Si66; Cl136 is bonded to O78, F139 and F137. r²SCAN+rVV10 chose that product, and in RPBE the record's other one is lower.", "eV": {"r²SCAN+rVV10": -0.26, "rev-vdW-DF2": -0.26}}, {"quantity": "reaction energy before anything leaves", "definition": "The energy of the path's end less that of the reactants apart.", "eV": {"r²SCAN+rVV10": -0.35, "HSE06-D3(BJ)": -0.11, "rev-vdW-DF2": -0.25, "RPBE": 0.37, "ωB97M-V on a cluster": -0.1}, "agreement": "The slab's 3 methods with dispersion agree on the sign, and span 0.24 eV, or 69% of r²SCAN+rVV10's value. RPBE, without dispersion, has the opposite sign to r²SCAN+rVV10.", "zero_point_term_to_add_eV": {"r²SCAN+rVV10": 0.03}}, {"quantity": "desorption energy of what leaves", "definition": "The energy of the products apart less that of the path's end. It includes the surface's relaxation afterwards, and no barrier to it was searched for. In r²SCAN+rVV10 its surface after the step lies 0.28 eV above the lowest product found, so a better way to the gas may need up to that much less.", "eV": {"r²SCAN+rVV10": 0.37, "HSE06-D3(BJ)": 0.17, "rev-vdW-DF2": 0.17, "RPBE": -0.6, "ωB97M-V on a cluster": 0.21}, "agreement": "The slab's 3 methods with dispersion agree on the sign, and span 0.20 eV, or 54% of r²SCAN+rVV10's value. RPBE, without dispersion, has the opposite sign to r²SCAN+rVV10.", "zero_point_term_to_add_eV": {"r²SCAN+rVV10": -0.03}}], "states": {"about": "All of these are r²SCAN+rVV10's, unless a key names another method. An atom's number is its place in the cell, and a bonded neighbour is any atom within about 1.3 times the sum of the covalent radii, which at a saddle can be a mere contact. Energies count from the surface before the step, with any arriving gas far away. An imaginary wavenumber is from DFT's curvature along a direction that the optimiser's model gave, so its size is roughly a lower limit. A slab's gap and edges are those of the whole thin slab at its k-points, surface states and underside included, so they aren't the material's own. Where a molecule has no bound empty level, its LUMO is a state of its box. The dipole is the whole cell's, and is positive where its positive end is on top. Bader's charges are from VASP's smooth valence density, in basins that critic2 found, and in tests lay up to 0.23 e from those of our DFT code (about 6% of Si's, and 10% of H's). ", "in_order": [{"state": "the surface before the step", "is": "a minimum", "lengths_Å": {"Si85–O78": 1.59}, "bonded_neighbours_Å": {"O78": "Si85 1.59, Si66 1.61", "Si85": "F133 1.56, F134 1.57, F120 1.58, O78 1.59"}, "bader_charges_e": {"O78": -1.62, "Si85": 3.29}, "gap_eV": {"r²SCAN+rVV10": 6.56, "HSE06-D3(BJ)": 7.73}, "band_edges_from_the_vacuum_eV": {"r²SCAN+rVV10": {"highest_filled": -9.24, "lowest_empty": -2.68}, "HSE06-D3(BJ)": {"highest_filled": -10.2, "lowest_empty": -2.46}}, "dipole_e_Å": -0.73, "angles_deg": {"Si85–O78–Si66": 168}}, {"state": "the arriving gas", "is": "a molecule of ClF₃", "lengths_Å": {"F137–Cl136": 1.72}, "bonded_neighbours_Å": {"Cl136": "F138 1.61, F137 1.72, F139 1.72", "F137": "Cl136 1.72"}, "bader_charges_e": {"Cl136": 1.3, "F137": -0.47}, "homo_lumo_gap_eV": {"r²SCAN+rVV10": 3.45, "HSE06-D3(BJ)": 5.15}}, {"state": "the adsorbed complex", "is": "a minimum off the path, the lowest that was found with the gas whole, which may lie at another site", "energy_eV": -0.3, "lengths_Å": {"F137–Cl136": 1.72, "Cl136–F123": 2.78, "Cl136–Si86": 3.53}, "bonded_neighbours_Å": {"Si86": "F121 1.57, F127 1.58, O79 1.60, O71 1.61", "F123": "Si88 1.57", "Cl136": "F138 1.61, F137 1.72, F139 1.73", "F137": "Cl136 1.72"}, "bader_charges_e": {"Si86": 3.27, "F123": -0.83, "Cl136": 1.31, "F137": -0.47, "sum over the atoms from the gas": 0.0}, "gap_eV": {"r²SCAN+rVV10": 3.61, "HSE06-D3(BJ)": 5.32}, "dipole_e_Å": -0.77}, {"state": "the path's start", "is": "a minimum", "energy_eV": 0.57, "lengths_Å": {"Si85–F137": 1.75, "O78–Cl136": 3.28, "F137–Cl136": 2.04, "Si85–O78": 1.71}, "other_bonds_since_the_reactants": "O77–Si85 formed"}, {"state": "the saddle", "is": "a saddle", "energy_eV": 1.29, "lengths_Å": {"Si85–F137": 1.64, "O78–Cl136": 2.04, "F137–Cl136": 2.29, "Si85–O78": 2.21}, "angles_deg": {"Cl136–F137–Si85": 98, "O78–Si85–F137": 82, "F137–Cl136–O78": 72, "Si85–O78–Cl136": 90}, "bonded_neighbours_Å": {"O78": "Si66 1.63, Si85 2.21, Cl136 2.04", "Si85": "F133 1.59, F134 1.61, F120 1.62, F137 1.64, O77 2.06, O78 2.21", "Cl136": "F138 1.61, F139 1.67, O78 2.04", "F137": "Si85 1.64"}, "bader_charges_e": {"O78": -1.31, "Si85": 3.29, "Cl136": 1.27, "F137": -0.78}, "gap_eV": {"r²SCAN+rVV10": 3.49, "HSE06-D3(BJ)": 4.96}, "dipole_e_Å": -0.92, "other_bonds_since_the_reactants": "O77–Si85 formed"}, {"state": "the path's end", "is": "a minimum", "energy_eV": -0.35, "lengths_Å": {"Si85–F137": 1.56, "O78–Cl136": 1.81, "F137–Cl136": 3.82, "Si85–O78": 4.35}, "bonded_neighbours_Å": {"O78": "Si66 1.65, Cl136 1.81", "Si85": "F137 1.56, F120 1.56, F133 1.56, F134 1.57", "Cl136": "F138 1.62, F139 1.71, O78 1.81", "F137": "Si85 1.56"}, "bader_charges_e": {"O78": -1.19, "Si85": 3.29, "Cl136": 1.22, "F137": -0.82}, "gap_eV": {"r²SCAN+rVV10": 3.46, "HSE06-D3(BJ)": 5.07}, "dipole_e_Å": -0.74}, {"state": "the surface after the step", "is": "a minimum", "lengths_Å": {"O78–Cl136": 1.82}, "bonded_neighbours_Å": {"O78": "Si66 1.64, Cl136 1.82", "Cl136": "F138 1.62, F139 1.71, O78 1.82"}, "bader_charges_e": {"O78": -1.2, "Cl136": 1.22}, "gap_eV": {"r²SCAN+rVV10": 3.46, "HSE06-D3(BJ)": 5.06}, "band_edges_from_the_vacuum_eV": {"r²SCAN+rVV10": {"highest_filled": -9.04, "lowest_empty": -5.58}, "HSE06-D3(BJ)": {"highest_filled": -10.04, "lowest_empty": -4.98}}, "dipole_e_Å": -0.75}, {"state": "the leaving gas", "is": "a molecule of SiF₄", "lengths_Å": {"Si85–F137": 1.56}, "bonded_neighbours_Å": {"Si85": "F134 1.56, F133 1.56, F137 1.56, F120 1.56", "F137": "Si85 1.56"}, "bader_charges_e": {"Si85": 3.3, "F137": -0.82}, "homo_lumo_gap_eV": {"r²SCAN+rVV10": 10.52, "HSE06-D3(BJ)": 11.52}}]}, "structures": {"about": "Positions in Å of the reacting groups and the atoms that hold them, with the vacuum along +z. The minima and saddles are r²SCAN+rVV10's. The slab is periodic in its plane, so two bonded atoms may be printed a cell apart.", "the path's start": "Si66 -2.40 11.97 12.57; O77 -5.21 10.17 13.27; O78 -2.82 10.95 13.71; Si85 -3.84 10.03 14.71; F120 -4.56 11.48 15.30; F133 -4.93 9.25 15.64; F134 -3.31 8.62 14.10; Cl136 -2.98 11.96 16.82; F137 -2.67 10.12 16.01; F138 -3.32 13.43 17.45; F139 -1.65 11.74 17.70", "the saddle": "Si66 -2.28 12.16 12.69; O77 -5.19 10.08 13.27; O78 -2.86 11.49 14.06; Si85 -4.08 9.90 15.00; F120 -5.00 11.18 15.36; F133 -5.01 8.78 15.63; F134 -3.16 8.96 14.08; Cl136 -2.55 12.34 15.88; F137 -2.97 10.11 16.20; F138 -2.61 13.85 15.32; F139 -2.32 12.88 17.45", "the path's end": "Si66 -2.33 12.08 12.51; O77 -5.18 10.26 13.00; O78 -2.65 10.92 13.63; Si85 -4.89 8.51 16.47; F120 -5.88 9.71 16.47; F133 -5.72 7.18 16.49; F134 -3.98 8.57 15.19; Cl136 -2.25 11.07 15.39; F137 -3.97 8.57 17.72; F138 -3.83 11.28 15.69; F139 -1.99 11.19 17.08"}, "notes_on_the_results": {"doubts": ["Its highest filled level lies at its back.", "The path's start lies 0.87 eV above the adsorbed complex. No path up to it was converged, so a higher saddle may lie there.", "By the path's start Si85, F133 and F134 have already moved by over 1 Å, with O77–Si85 formed. No saddle was located for that, and one may lie higher."]}, "run_times": ["search for the lowest product with the learned potential PET-MAD and D3(BJ), 2 runs (135 to 139 atoms): 486 to 502 s each on 16 vCPUs (AMD EPYC).", "relaxations with the learned potential PET-MAD and D3(BJ) (135 atoms): 573 s on 8 vCPUs (AMD EPYC).", "search for the step's paths with the learned potential PET-MAD and D3(BJ) (139 atoms): 4,468 s on 16 vCPUs (AMD EPYC).", "starts for a second search with the learned potential PET-MAD and D3(BJ) (139 atoms): 691 s on 8 vCPUs (AMD EPYC).", "searches for saddles and their ends with a learned potential, and not DFT (139 atoms): 196 s on one shared H100.", "single points on a second search's paths with the learned potential PET-MAD and D3(BJ) (139 atoms): 160 s on 4 vCPUs (Intel Xeon).", "first guesses at the step's saddles with the learned potential PET-MAD and D3(BJ) (139 atoms): 689 s on 16 vCPUs (Intel Xeon).", "relaxations with a learned potential, and not DFT (134 atoms): 36 s on one shared H100.", "checks of the proposed structures with the learned potential PET-MAD and D3(BJ) (139 atoms): 29 s on 8 vCPUs (Intel Xeon).", "single points of a molecule or a capped cluster in HSE06-D3(BJ), ωB97M-V, r²SCAN+rVV10, in a triple-zeta basis, in PySCF, 4 runs (4 to 15 atoms): 24 to 120 s each on 8 vCPUs (AMD EPYC, Intel Xeon).", "single points of a molecule or a capped cluster in HSE06-D3(BJ), ωB97M-V, r²SCAN+rVV10, in a triple-zeta basis, in PySCF, 3 runs (19 atoms): 186 to 201 s each on 16 vCPUs (Intel Xeon)."]}